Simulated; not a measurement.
{"formula": "Hf4Mn3Rh", "space_group": "P2/m", "property": "electric field gradients and quadrupole couplings", "method": {"name": "r²SCAN", "program": "dft", "known_error": "In our tests on 74 crystals, none a known magnet or with a U, 83 quadrupole couplings lay typically 10% from the measured ones, but small ones can be far off, and in four salts with nearly degenerate d orbitals Fe's Mössbauer splittings were mostly 1.6 to 3 times too large."}, "notes": ["The gradients are for atoms at rest. Vzz is the tensor's principal value of largest size. A coupling is the size of eQVzz/h, for the isotope's tabulated quadrupole moment Q (Stone, IAEA, INDC(NDS)-0833, 2021). A site's number counts its element's sites in the structure's order.", "Spin–orbit coupling is left out, which can move the gradients at and beside Hf. In our tests it moved some heavy elements' by next to nothing, and Bi's in Bi₂Se₃ by over half.", "The gradients are those of the magnetic state, whose order, uneven filling of the orbitals or slight distortion can give a site a gradient or an asymmetry that the structure's symmetry forbids. Where it makes a site's atoms differ, the largest is given. An NQR line leaves out the hyperfine field of that order, which would split it.", "The remaining notes are on the crystal's structure and ground state.", "r²SCAN can give a metal moments that are too large, or that the real one lacks, and can choose the wrong order.", "r²SCAN's large moments on Mn made several metals' volumes over 5% too large in our tests."], "caution": "Some of these results are doubtful; see the notes after them.", "values": {"sites": {"Hf1": {"Vzz_1e21_V_per_m2": 7.87, "asymmetry": 0.34, "isotope": "177Hf", "quadrupole_coupling_size_MHz": 642, "highest_NQR_line_MHz": 136}, "Hf2": {"Vzz_1e21_V_per_m2": -9.01, "asymmetry": 0.13, "isotope": "177Hf", "quadrupole_coupling_size_MHz": 735, "highest_NQR_line_MHz": 157}, "Hf3": {"Vzz_1e21_V_per_m2": -5.99, "asymmetry": 0.34, "isotope": "177Hf", "quadrupole_coupling_size_MHz": 488, "highest_NQR_line_MHz": 103}, "Mn1": {"Vzz_1e21_V_per_m2": 1.33, "asymmetry": 0.65, "Vzz_axis": "along b (towards a neighbouring Mn)", "isotope": "55Mn", "quadrupole_coupling_size_MHz": 10.6, "highest_NQR_line_MHz": 2.97}, "Mn2": {"Vzz_1e21_V_per_m2": 0.48, "asymmetry": 0.82, "Vzz_axis": "towards a neighbouring Mn", "isotope": "55Mn", "quadrupole_coupling_size_MHz": 3.81, "highest_NQR_line_MHz": 1.04}, "Rh": {"Vzz_1e21_V_per_m2": -1.66, "asymmetry": 0.01}}}, "structure": {"cell": {"a": 4.747, "b": 3.152, "c": 9.435, "beta": 95.6}, "sites": [["Hf", "1a", 0, 0, 0], ["Hf", "1c", 0, 0, 0.5], ["Hf", "2m", 0.4602, 0, 0.2554], ["Mn", "1e", 0.5, 0.5, 0], ["Mn", "2n", 0.066, 0.5, 0.7596], ["Rh", "1h", 0.5, 0.5, 0.5]], "relaxed_in": "r²SCAN", "starting_structure": "a calculated one from the Alexandria database"}, "ground_state": {"method": "r²SCAN", "program": "dft", "energy_above_hull_meV_per_atom": 103, "magnetic_order": "antiferromagnetic", "kind_of_order_is_decided_in_this_method": false}, "notes_on_the_results": {"notes": ["At Mn2, a coarser mesh of k-points changes the gradient by 8%.", "By Löwdin's projections, Mn1's d orbitals hold 5.65 electrons, and dxy + dx²−y² − (dxz + dyz)/2 − dz² is 0.00, with z along the axis of Vzz; Mn2's d orbitals hold 5.72 electrons, and dxy + dx²−y² − (dxz + dyz)/2 − dz² is +0.04, with z along the axis of Vzz. These counts move charge from anions to cations, so they compare only between sites with like neighbours, and to about 0.03 electron. A positive imbalance makes Vzz more positive, but uneven p orbitals, which aren't counted, often outweigh it.", "At Hf1, Hf2, Hf3 and Rh, a coarser mesh of k-points may change the gradient by up to a quarter, or by 0.04 × 10²¹ V/m² where it is small.", "Where the asymmetry is near 1, Vzz's sign and axis say little.", "The remaining notes are on the crystal's structure and ground state.", "The crystal's relaxation began in space group Pmmm with 8 atoms in the primitive cell, and didn't keep that symmetry.", "The magnetic order is undecided, since the runs disagree on how the lowest states rank.", "Against the structure on which the magnetic orders were first compared, the lowest one's relaxation strains the crystal by up to 6.7% and shifts atoms by up to 0.31 Å."]}, "run_times": {"this_property": ["r²SCAN single point with electric field gradients, 2 runs (16 atoms, spin-polarised): 44 s (312 k-points) and 2.3 min (650 k-points) on 16 vCPUs (AMD EPYC).", "r²SCAN single point (16 atoms, 312 k-points, spin-polarised): 1.9 min on 16 vCPUs (AMD EPYC).", "Together these used 79 vCPU-minutes."]}}